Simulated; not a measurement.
{"formula": "Li2SrThSe4", "space_group": "P2/m", "property": "effective masses", "method": {"name": "r²SCAN+rVV10 without spin–orbit coupling or phonons, as the bare bands' conductivity masses, averaged over each edge's carriers at 300 K", "program": "The DFT code and BoltzTraP2 26.3.1", "known_error": "We have no test on the bands of thorium, whose masses depend strongly on the functional."}, "notes": ["A carrier's mass is the harmonic mean over directions.", "The distance to the next band is the least at one k-point, among the states within 0.1 eV of the edge.", "In reality an actinide's 5f bands are much changed by spin–orbit coupling and by correlation, which are left out, so the figures for any edge that is made of them are only a rough guide.", "Coordinates of k are in the reciprocal axes of the conventional cell.", "The remaining notes are on the crystal's structure and ground state.", "The gap in r²SCAN+rVV10 is typically 20 to 30% too narrow, by our tests."], "structure": {"cell": {"a": 6.883, "b": 4.263, "c": 7.371, "beta": 110.11}, "sites": [["Li", "1a", 0, 0, 0], ["Li", "1f", 0, 0.5, 0.5], ["Sr", "1e", 0.5, 0.5, 0], ["Th", "1g", 0.5, 0, 0.5], ["Se", "2m", 0.2394, 0, 0.7316], ["Se", "2n", 0.2396, 0.5, 0.2612]], "relaxed_in": "r²SCAN+rVV10", "starting_structure": "a calculated one from the Alexandria database"}, "values": {"electron_mass_mₑ": 0.71, "electron_masses_by_direction_mₑ": {"at 2° from [101]": 0.5, "along b": 0.54, "at 2° from [10−1]": 2.6}, "electron_density_of_states_mass_mₑ": 0.85, "effective_density_of_conduction_states_at_300_K_per_cm3": 2e+19, "conduction_bottom_at": "Γ", "distance_to_the_next_conduction_band_eV": 0.91, "hole_mass_mₑ": 1.1, "hole_masses_by_direction_mₑ": {"at 17° from [101]": 0.48, "along b": 2.4, "at 13° from [10−1]": 3.0}, "hole_density_of_states_mass_mₑ": 2.4, "effective_density_of_valence_states_at_300_K_per_cm3": 9.3e+19, "valence_top_at": "near k = (0, 0.1, 0)", "distance_to_the_next_valence_band_eV": 0.23}, "ground_state": {"method": "r²SCAN+rVV10", "program": "dft", "energy_above_hull_meV_per_atom": 62, "magnetic_order": "none"}, "run_times": {"this_property": ["r²SCAN+rVV10 single point with band energies, 2 runs (8 atoms, 48 k-points): 13 s (bands at 1 k-point) and 25 s (bands at 78 k-points) on 4 vCPUs (Intel Xeon).", "r²SCAN+rVV10 single point with band energies, 4 runs (8 atoms, 48 k-points): from 7 s (bands at 262 k-points) to 15 s (bands at 320 k-points) on 16 vCPUs (Intel Xeon), summing to 42 s.", "BoltzTraP2, band interpolation and Boltzmann transport (8 atoms, 5 bands, 589 irreducible k-points): 8 s on 4 vCPUs (AMD EPYC).", "Together these used 14 vCPU-minutes."]}}